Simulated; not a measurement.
{"formula": "MgCoO2", "space_group": "P2_1/m", "property": "relaxed structure and formation energy", "method": {"name": "r²SCAN+U (U = 2.3 eV on Co)", "program": "dft", "known_error": "On oxides and halides with a U in our tests, it missed measured formation enthalpies by 0.03 eV per atom and volumes by 1% on average. Its competing phases and elements may have used one too. Put on one zero, their energies agreed within 0.13 meV per atom in nine of ten, but about one magnetic run in fifty ended in another state."}, "notes": ["A learned potential took the relaxation's first steps, and DFT finished it. No distortion of lower symmetry was looked for, except any that an order of spins or orbitals brings, so the crystal may be unstable against one.", "The hull is built from a list of measured and predicted phases of these elements, in the same method. Most of those were relaxed by a learned potential and then loosely by DFT, which in a few left the potential's cell as it was.", "The energies of the metals with a U, and of O₂, F₂ and Cl₂, each have a shift that is fitted to measured formation enthalpies.", "A label such as Mg1 counts that element's sites, in the structure's order.", "The formation energy is relative to hcp Mg, Co's fitted energy and O₂'s fitted energy.", "The relaxed crystal is itself among the listed phases, one from the Materials Project.", "Its gap is called direct or indirect in the zone of the magnetic cell, which is twice as large as the crystal's primitive cell and folds its bands.", "In our tests on oxides, the gap in r²SCAN with a U missed measured ones by 0.5 eV on average, and was about as often too wide as too narrow.", "r²SCAN+U can choose the wrong magnetic order, or give one to a crystal that really has none."], "caution": "Some of these results are doubtful; see the notes after them.", "values": {"formation_energy_eV_per_atom": -2.139, "energy_above_hull_meV_per_atom": 4, "band_gap_eV": 2.97, "gap_is_direct": false, "least_direct_gap_eV": 2.99, "density_g_per_cm3": 5.04, "volume_Å3_per_atom": 9.49, "magnetic_order": "antiferromagnetic", "kind_of_order_is_decided_in_this_method": true, "net_moment_μB_per_formula_unit": 0.0, "dimensions_of_bonding": 3, "is_polar": false, "nearest_neighbours_Å": {"Mg–O": 2.08, "Co–O": 2.12}, "neighbours": {"Mg1 and Mg2": "6 O at 2.08 to 2.11 Å [MgO₆ octahedron]", "Co1 and Co2": "6 O at 2.12 to 2.15 Å [CoO₆ octahedron]", "O1": "5 Mg at 2.11 Å and 1 Co at 2.15 Å", "O2 and O4": "3 Mg at 2.10 Å and 3 Co at 2.13 to 2.14 Å", "O3": "1 Mg at 2.08 Å and 5 Co (1 at 2.12 and 4 at 2.13 Å)"}, "shortest_distances_of_other_pairs_Å": {"Mg–Mg": 2.96, "Co–Co": 2.98, "Mg–Co": 2.98}, "lowest_mixture_of_other_formulas": [{"formula": "Mg3Co2O5", "space_group": "C2/m", "share_of_atoms": 0.833, "formation_energy_eV_per_atom": -2.325, "structure_is_by_analogy": true}, {"formula": "CoO", "space_group": "P6_3mc", "share_of_atoms": 0.167, "formation_energy_eV_per_atom": -1.233, "structure_is_from": "the Materials Project"}], "energy_above_that_mixture_meV_per_atom": 4}, "structure": {"cell": {"a": 7.312, "b": 2.997, "c": 7.345, "beta": 109.43}, "sites": [["Mg", "2e", 0.0616, 0.25, 0.1891], ["Mg", "2e", 0.8117, 0.25, 0.4344], ["Co", "2e", 0.3124, 0.25, 0.94], ["Co", "2e", 0.5637, 0.25, 0.6857], ["O", "2e", 0.0603, 0.25, 0.685], ["O", "2e", 0.3072, 0.25, 0.439], ["O", "2e", 0.5646, 0.25, 0.1895], ["O", "2e", 0.8178, 0.25, 0.936]], "relaxed_in": "r²SCAN+U (U = 2.3 eV on Co)", "before_relaxation": {"source": "a calculated one from the Materials Project", "space_group": "P2_1/m", "cell": {"a": 7.394, "b": 3.011, "c": 7.41, "beta": 108.95}, "sites": [["Mg", "2e", 0.0611, 0.25, 0.1877], ["Mg", "2e", 0.8114, 0.25, 0.4364], ["Co", "2e", 0.3116, 0.25, 0.9384], ["Co", "2e", 0.5647, 0.25, 0.6875], ["O", "2e", 0.0608, 0.25, 0.684], ["O", "2e", 0.3068, 0.25, 0.4341], ["O", "2e", 0.5637, 0.25, 0.1919], ["O", "2e", 0.818, 0.25, 0.9392]]}}, "notes_on_the_results": {"notes": ["Through its 6 O, each Mg shares edges with 7 Mg and 5 Co, and corners with 2 Mg (Mg–O–Mg 179°) and 4 Co. Through its 6 O, each Co shares edges with 5 Mg and 7 Co, and corners with 4 Mg and 2 Co (Co–O–Co 179°).", "The CoO in the mixture lies 4 meV per atom below its usual form, which is in space group Fm-3m (COD 1533087).", "Learned potentials relaxed some other structures of this formula and put them higher, and DFT didn't calculate them. The nearest is in space group R3m, and is estimated to lie about 170 meV per atom higher.", "Occupations of the d shells' natural orbitals, out of 1 for each spin, with U = 2.3 eV on Co: Co1, majority 1.00 × 5 and minority 0.99 × 2, 0.13, 0.12, 0.05; Co2, majority 1.00 × 5 and minority 0.99 × 2, 0.13 × 2, 0.05.", "The electrons with a U may settle in several states, and this is the lowest that a search found in this cell."]}, "run_times": {"relaxation_and_ground_state": ["The learned potential PET-OMat, first guess at the structure, which DFT may not use (16 atoms): 7 s on 4 vCPUs (Intel Xeon).", "r²SCAN+U single point, 10 runs (spin-polarised): from 6 s (32 atoms, 25 k-points, light settings) to 32 s (16 atoms, 72 k-points) on 16 vCPUs, summing to 1.9 min.", "r²SCAN+U single point, 29 runs: from 4 s (16 atoms, 40 k-points, light settings) to 53 s (32 atoms, 120 k-points, spin-polarised) on 4 vCPUs, summing to 8.0 min.", "r²SCAN+U search for the lowest filling of the orbitals, 2 runs (spin-polarised, light settings): 41 s (32 atoms, 10 k-points) and 4.2 min (16 atoms, 18 k-points) on 4 vCPUs (Intel Xeon).", "r²SCAN+U relaxation (16 atoms, 72 k-points, spin-polarised, 6 steps): 18 s on 4 vCPUs (AMD EPYC 9R45).", "r²SCAN+U relaxation (32 atoms, 120 k-points, spin-polarised, 5 steps): 5 s on one H100 GPU.", "r²SCAN+U single point with band energies (32 atoms, 120 k-points, bands at 82 k-points, spin-polarised): 4 s on one H100 GPU.", "r²SCAN+U single point with band energies (32 atoms, 120 k-points, bands at 33 k-points, spin-polarised): 81 s on 4 vCPUs (AMD EPYC).", "Together these used 89 vCPU-minutes and 9 s of an H100."]}}